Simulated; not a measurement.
{"property": "hyperfine couplings of a paramagnetic defect, as ESR and ENDOR would see them", "host": "zinc-blende InP", "formula": "InP", "defect": "In on a site of P", "symbol": "In_P", "charge": -1, "spin_S": "1/2", "method": "Every coupling is calculated by DFT, and not measured, in the plane-wave PAW program VASP 6.6.1 (a patched build), with the tensors as in Szász, Hornos, Marsman and Gali (Phys. Rev. B 88, 075202). Each is under its method's name: the screened hybrid HSE06; DD-PBE0, an unscreened hybrid with a share of 1/ε∞ = 0.103 of exact exchange (with ε∞ from r²SCAN in our DFT code); the meta-GGA r²SCAN; or the GGA PBEsol. With less exact exchange a trapped carrier tends to spread further. The cell has 216 sites, on r²SCAN's lattice from our DFT code, with one mean-value k-point, a cutoff of 280 eV and the PAW files In and P_GW. The starting structure and the spin came from an earlier search over sites, shapes and spins, in r²SCAN and HSE06 in our DFT code. HSE06 relaxed it at that spin, aiming at forces under 0.05 eV/Å. Each method was then made self-consistent at that one structure and spin, from HSE06's orbitals. To show the one k-point's error, which is probably smaller in the hybrids, PBEsol was also run on a 2×2×2 Monkhorst–Pack mesh. It leaves out the frozen core's polarisation at In and P. No quadrupole coupling is given for In, as the field gradient there depends too much on the PAW file or on spin–orbit coupling. The calculation is scalar-relativistic, with no spin–orbit coupling, and so has no g shift and no orbital term. It has no vibrations either. Nuclear spins, moments and abundances are from EasySpin's table, after Stone (IAEA INDC(NDS)-0658 and 0650).", "lab_check": "For nuclei other than transition-metal guests' own, the method passed its check against 73 measured couplings of 45 centres: HSE06's median error in a coupling's size was 7%, with 65 within 30%. DD-PBE0's was 7%, r²SCAN's 10% and PBEsol's 19%. HSE06's median error in 16 measured quadrupole couplings' sizes was 8%, and 58 of 71 centres had the point group of their source's model. Signs weren't checked, and many of the measured values were read from abstracts or from others' tables. Another 8 measured centres have no finished calculation.", "known_error": "In tests in HSE06 on a few centres, the largest coupling of the atom with the most spin changed by up to 7% in a cell twice as large (5 centres, in SiC, AlN, Si₃N₄ and HfO₂), by up to 3% with a higher cutoff and finer grids (9 centres), and by under 1% when relaxed further (10). In the first two of those tests, weaker couplings changed by up to 11% and 6%. All of those were at the Γ point. For five more centres in smaller cells of InGaZnO₄, In₂O₃ and ZnO, three of them at a mean-value point, the higher cutoff and finer grids changed none by over 4%. In narrower gaps the spin reaches further, and the errors are larger: for Se⁺ in Si, in PBEsol, 512 sites on a mesh changed the nearest Si's coupling by about 20%, and a weaker one by over a factor of two. Each PAW file was tested on a few small radicals or free ions, against all-electron X2C in PySCF in the same functional, with the coupling's operator by our own code. Each isotope below has VASP's error in a for the worst test with s-like spin, and for the worst with pure p or d spin, whose a comes from polarisation alone, where there was such a test. Those errors are percentages of the all-electron HSE06 value, and a positive one lies on the side away from zero. With p or d spin, much of r²SCAN's and PBEsol's difference from HSE06 in a is this error in the core's treatment, so b and the atoms' spins compare the functionals more fairly. The field gradients weren't tested in that way. Quadrupole couplings of B, Zn, Ga, Ge and In may be somewhat off. Searching 47 defects again, with three times the random moves, found a state that was over 0.1 eV lower at 5 of their 154 stable charges (3%), all in oxides.", "definitions": "Couplings are for H = S·A·I, with the state's whole spin S, and include the sign of the isotope's magnetic moment. The isotropic part a is the contact term. The axial part b is half of the dipolar principal value of largest size, so an axial tensor has a + 2b along its axis and a − b across it. At g = 2, 28.0 MHz splits a line by 1 mT. Vzz is the electric field gradient's principal value of largest size, and η is |Vxx − Vyy|/|Vzz|. In the methods other than HSE06, b and Vzz are from the principal values whose axes lie nearest to HSE06's. An atom's spin is the net spin, in electrons, of all the space that is nearer to it than to any other atom, so a vacancy's is shared among its neighbours. The parts by angular momentum are those within its PAW sphere, which misses much of a diffuse orbital and can take in some of a neighbour's. Places are in Å from the defect's middle. They and the axes are in the Cartesian frame of the primitive cell below. A small v is a vacancy.", "structure_in_HSE06": {"in_words": "One In lies on a 4-fold site of P, with 4 In at 2.63 to 2.79 Å.", "atoms_as_element_x_y_z_spin": ["In 0.00 0.00 0.00 0.28", "In 1.58 -1.49 1.49 0.00", "In -1.45 1.66 1.47 0.04", "In -1.45 -1.47 -1.67 0.04", "In 1.55 1.64 -1.65 0.24"]}, "spin_on_all_atoms_by_element": {"HSE06": {"In": 0.65, "P": 0.35}, "DD-PBE0": {"In": 0.62, "P": 0.38}, "r²SCAN": {"In": 0.62, "P": 0.38}, "PBEsol": {"In": 0.59, "P": 0.41}, "PBEsol on the mesh": {"In": 0.6, "P": 0.4}}, "isotopes": {"¹¹⁵In": {"I": "9/2", "γ/2π_MHz/T": 9.386, "Q_barn": 0.77, "natural_abundance_percent": 95.71, "tests_on_radicals": {"with s-like spin": {"all_electron_a_in_HSE06_MHz": 3007, "VASP's_error_percent": {"HSE06": -1, "r²SCAN": 1, "PBEsol": 4}}, "with pure p spin": {"all_electron_a_in_HSE06_MHz": -489, "VASP's_error_percent": {"HSE06": 8, "r²SCAN": 53, "PBEsol": 2}}, "VASP's_error_in_b_in_HSE06_percent": 2}}, "³¹P": {"I": "1/2", "γ/2π_MHz/T": 17.251, "natural_abundance_percent": 100.0, "tests_on_radicals": {"with s-like spin": {"all_electron_a_in_HSE06_MHz": 1159, "VASP's_error_percent": {"HSE06": 2, "r²SCAN": -4, "PBEsol": 3}}, "with pure p spin": {"all_electron_a_in_HSE06_MHz": 131, "VASP's_error_percent": {"HSE06": 14, "r²SCAN": -21, "PBEsol": 31}}, "VASP's_error_in_b_in_HSE06_percent": -1}}}, "about_the_shells": "No symmetry was imposed on the runs. The approximate point group has those of the crystal's operations that keep the nearby atoms within 0.07 Å (0.2 Å in a flexible network, if its bonds match), and the main spins and their couplings within 15%, in HSE06 or on a mesh if one was run. Spins and tensors are averaged over it, since the supercell and its k-point often have less symmetry than the defect. Where they split like nuclei by more than that, the group found is too low. A shell is the nuclei of one element that lie about as far from the defect's middle and whose principal values match within about 5% of the largest, by symmetry or by chance. Its values are their mean, and its place, neighbours and axis are those of one of them. Only the defect's own atoms, those with the most spin and the most strongly coupled are given, and none that lies nearly as close to the defect's image in the next cell. The values are for one frozen structure, whose spin can be gathered on fewer atoms than ESR finds. A real centre that hops or tunnels between like distortions shows their average, and one on another of the host's sites may differ.", "approximate_point_group": "Cs", "shells": [{"nucleus": "¹¹⁵In", "count": 1, "role": "the defect's own and the one with the most spin in HSE06", "place_Å": "0.00 0.00 0.00", "neighbours": "4 In at 2.63 to 2.79 Å", "spin_on_each_atom": {"HSE06": 0.277, "DD-PBE0": 0.262, "r²SCAN": 0.266, "PBEsol": 0.24, "PBEsol on the mesh": 0.24}, "spin_in_its_sphere_in_HSE06": {"s": 0.005, "p": 0.268, "d": 0.012}, "isotropic_a_MHz": {"DD-PBE0": -115, "PBEsol on the mesh": -42.4}, "axial_b_MHz": {"HSE06": 139, "DD-PBE0": 133, "r²SCAN": 140, "PBEsol": 122, "PBEsol on the mesh": 116}, "principal_values_in_HSE06_MHz": [-275, -273, 143], "axis_of_b_in_HSE06": "0.77 0.45 -0.45"}, {"nucleus": "¹¹⁵In", "count": 1, "place_Å": "1.55 1.64 -1.65", "from_the_nearest_atom_with_the_most_spin_Å": 2.79, "neighbours": "3 P at 2.54 to 2.56 Å and 1 In at 2.79 Å", "spin_on_each_atom": {"HSE06": 0.238, "DD-PBE0": 0.217, "r²SCAN": 0.218, "PBEsol": 0.192, "PBEsol on the mesh": 0.185}, "spin_in_its_sphere_in_HSE06": {"s": 0.045, "p": 0.187, "d": 0.015}, "isotropic_a_MHz": {"HSE06": 997, "DD-PBE0": 911, "r²SCAN": 907, "PBEsol": 826, "PBEsol on the mesh": 796}, "axial_b_MHz": {"HSE06": 110, "DD-PBE0": 101, "r²SCAN": 105, "PBEsol": 87.9, "PBEsol on the mesh": 84.3}, "principal_values_in_HSE06_MHz": [1218, 888, 885], "axis_of_b_in_HSE06": "-0.56 -0.59 0.59"}, {"nucleus": "¹¹⁵In", "count": 2, "place_Å": "-1.45 -1.47 -1.67", "from_the_nearest_atom_with_the_most_spin_Å": 2.65, "neighbours": "3 P at 2.56 to 2.61 Å and 1 In at 2.65 Å", "spin_on_each_atom": {"HSE06": 0.038, "DD-PBE0": 0.038, "r²SCAN": 0.038, "PBEsol": 0.038, "PBEsol on the mesh": 0.04}, "spin_in_its_sphere_in_HSE06": {"s": 0.006, "p": 0.025, "d": 0.006}, "isotropic_a_MHz": {"r²SCAN": 148, "PBEsol": 128, "PBEsol on the mesh": 141}, "axial_b_MHz": {"HSE06": 17.9, "DD-PBE0": 17.5, "r²SCAN": 19.1, "PBEsol": 16.1, "PBEsol on the mesh": 17.3}, "principal_values_in_HSE06_MHz": [171, 121, 113], "axis_of_b_in_HSE06": "0.41 0.50 0.76"}, {"nucleus": "¹¹⁵In", "count": 1, "place_Å": "1.58 -1.49 1.49", "from_the_nearest_atom_with_the_most_spin_Å": 2.63, "neighbours": "3 P at 2.58 Å and 1 In at 2.63 Å", "spin_on_each_atom": {"HSE06": 0.004, "DD-PBE0": 0.005, "r²SCAN": 0.003, "PBEsol": 0.006, "PBEsol on the mesh": 0.009}, "spin_in_its_sphere_in_HSE06": {"s": -0.005, "p": -0.003, "d": 0.005}, "isotropic_a_MHz": {"HSE06": -123, "DD-PBE0": -111, "r²SCAN": -110, "PBEsol": -92.8, "PBEsol on the mesh": -77.4}, "axial_b_MHz": {"HSE06": -1.14, "DD-PBE0": -0.65, "r²SCAN": -1.41, "PBEsol": 0.69, "PBEsol on the mesh": 1.66}, "principal_values_in_HSE06_MHz": [-126, -123, -122], "axis_of_b_in_HSE06": "0.18 -0.70 0.70"}, {"nucleus": "³¹P", "count": 2, "place_Å": "3.00 0.03 -3.02", "from_the_nearest_atom_with_the_most_spin_Å": 4.26, "neighbours": "4 In at 2.56 to 2.57 Å", "spin_on_each_atom": {"HSE06": 0.061, "DD-PBE0": 0.062, "r²SCAN": 0.063, "PBEsol": 0.062, "PBEsol on the mesh": 0.057}, "spin_in_its_sphere_in_HSE06": {"s": 0.004, "p": 0.03, "d": 0.001}, "isotropic_a_MHz": {"HSE06": 83.1, "DD-PBE0": 77.7, "r²SCAN": 92.6, "PBEsol": 75.5, "PBEsol on the mesh": 77.9}, "axial_b_MHz": {"HSE06": 20.1, "DD-PBE0": 20.3, "r²SCAN": 20.4, "PBEsol": 19.9, "PBEsol on the mesh": 17.8}, "principal_values_in_HSE06_MHz": [123, 64.1, 62.0], "axis_of_b_in_HSE06": "0.70 -0.23 -0.67"}, {"nucleus": "³¹P", "count": 2, "place_Å": "-2.93 0.08 2.92", "from_the_nearest_atom_with_the_most_spin_Å": 4.14, "neighbours": "4 In at 2.54 to 2.61 Å", "spin_on_each_atom": {"HSE06": 0.043, "DD-PBE0": 0.045, "r²SCAN": 0.047, "PBEsol": 0.047, "PBEsol on the mesh": 0.043}, "spin_in_its_sphere_in_HSE06": {"s": 0.004, "p": 0.021}, "isotropic_a_MHz": {"HSE06": 71.3, "DD-PBE0": 67.0, "r²SCAN": 81.3, "PBEsol": 65.9, "PBEsol on the mesh": 69.8}, "axial_b_MHz": {"HSE06": 14.0, "DD-PBE0": 14.7, "r²SCAN": 15.2, "PBEsol": 15.4, "PBEsol on the mesh": 13.4}, "principal_values_in_HSE06_MHz": [99.3, 57.9, 56.8], "axis_of_b_in_HSE06": "0.67 0.36 -0.65"}, {"nucleus": "¹¹⁵In", "count": 2, "place_Å": "4.47 4.49 -1.51", "from_the_nearest_atom_with_the_most_spin_Å": 6.51, "neighbours": "4 P at 2.55 to 2.56 Å", "spin_on_each_atom": {"HSE06": 0.014, "DD-PBE0": 0.014, "r²SCAN": 0.013, "PBEsol": 0.015, "PBEsol on the mesh": 0.015}, "spin_in_its_sphere_in_HSE06": {"s": 0.003, "p": 0.009, "d": 0.004}, "isotropic_a_MHz": {"HSE06": 71.1, "DD-PBE0": 73.6, "r²SCAN": 72.9, "PBEsol": 76.9, "PBEsol on the mesh": 94.8}, "axial_b_MHz": {"HSE06": 6.85, "DD-PBE0": 6.85, "r²SCAN": 7.02, "PBEsol": 6.83, "PBEsol on the mesh": 6.41}, "principal_values_in_HSE06_MHz": [84.8, 65.0, 63.6], "axis_of_b_in_HSE06": "-0.50 -0.48 0.72"}, {"nucleus": "³¹P", "count": 1, "place_Å": "-0.01 3.05 -3.06", "from_the_nearest_atom_with_the_most_spin_Å": 4.32, "neighbours": "4 In at 2.54 to 2.57 Å", "spin_on_each_atom": {"HSE06": 0.04, "DD-PBE0": 0.039, "r²SCAN": 0.039, "PBEsol": 0.036, "PBEsol on the mesh": 0.036}, "spin_in_its_sphere_in_HSE06": {"s": 0.002, "p": 0.019, "d": 0.001}, "isotropic_a_MHz": {"HSE06": 45.4, "DD-PBE0": 40.3, "r²SCAN": 49.1, "PBEsol": 37.3, "PBEsol on the mesh": 35.7}, "axial_b_MHz": {"HSE06": 13.4, "DD-PBE0": 12.9, "r²SCAN": 13.0, "PBEsol": 11.9, "PBEsol on the mesh": 12.0}, "principal_values_in_HSE06_MHz": [72.1, 33.0, 31.0], "axis_of_b_in_HSE06": "0.16 -0.70 0.70"}], "agreement_between_methods": {"about": "Each is against HSE06. The overlap is 1 − Σ|s − s′|/Σ(|s| + |s′|) over all atoms, and is 1 where their spins are the same. The counts and the mean are over the shells above that have a principal value of 5 MHz or more in HSE06, and the mean is of the changes' sizes, in the principal value whose axis lies nearest to that of HSE06's largest.", "DD-PBE0": {"overlap_of_the_atoms'_spins": 0.96, "shells_with_the_same_sign_of_a": "8 of 8", "same_strongest_shell": true, "mean_change_in_the_largest_principal_value_percent": 6}, "r²SCAN": {"overlap_of_the_atoms'_spins": 0.96, "shells_with_the_same_sign_of_a": "8 of 8", "same_strongest_shell": true, "mean_change_in_the_largest_principal_value_percent": 8}, "PBEsol": {"overlap_of_the_atoms'_spins": 0.91, "shells_with_the_same_sign_of_a": "8 of 8", "same_strongest_shell": true, "mean_change_in_the_largest_principal_value_percent": 15}}, "host_crystal": {"space_group": "F-43m", "primitive_cell_Å": ["2.9534 -2.9534 0.0000", "-2.9534 0.0000 -2.9533", "2.9534 2.9534 0.0000"], "supercell_matrix": [[-3, -6, -3], [-3, 0, 3], [-3, 0, -3]], "nearest_image_Å": 17.7}, "run_times": ["a rough start in PBEsol or PBEsol+U, an HSE06 relaxation, and the couplings in HSE06 and then in the three other methods, and in PBEsol on a mesh, in VASP (216 atoms): 11,704 s on 32 vCPUs (AMD EPYC)."]}